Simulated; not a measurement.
{"formula": "Ni2Si", "space_group": "Pnma", "property": "dilute substitutional solute", "of": {"solute": "P"}, "method": {"name": "r²SCAN supercell, relaxed in a fixed cell and corrected for its strain", "program": "dft", "known_error": "In pure non-magnetic metals, plain r²SCAN missed 22 measured heats of solution by 0.13 eV on average and up to 0.5, 32 changes of volume by 0.6 Å³ and up to 3.8, with transition metals' the worst, and 18 bindings with a vacancy by 0.07 eV and up to 0.2, and all three heats at saturation were 0.3 to 0.7 eV too high; no compound was checked."}, "notes": ["One atom of P took the place of one of Si or Ni in a supercell of 72 atoms that repeats every 9.3 Å, and the atoms were relaxed in the fixed cell. Each of three unlike sites was calculated.", "No site between the atoms was calculated. Each relaxation kept its starting symmetry, so a lower form with less would have been missed. Zero-point motion and the entropy of vibrations are left out.", "An element's sites are numbered in the order in which the structure lists them."], "structure": {"cell": {"a": 4.935, "b": 3.698, "c": 7.006}, "sites": [["Ni", "4c", 0.042, 0.25, 0.2058], ["Ni", "4c", 0.1707, 0.25, 0.56], ["Si", "4c", 0.2102, 0.25, 0.8857]], "relaxed_in": "r²SCAN", "starting_structure": "a measured one from the Crystallography Open Database"}, "values": {"replaces": "Si", "heat_of_solution_from_its_element_eV": -0.88, "chemical_potential_of_the_replaced_atom_for_that_heat_from_its_element_eV": -1.27, "heat_of_solution_at_saturation_eV": 0.42, "change_of_volume_Å3_per_solute_atom": 0.2}, "ground_state": {"method": "r²SCAN", "program": "dft", "energy_above_hull_meV_per_atom": 0, "magnetic_order": "none"}, "notes_on_the_results": {"notes": ["Its heat of solution on Si is −0.88 eV, counted from black P (space group Cmce; measured enthalpies start from red P or else from white P, which lies higher), so dissolving it gives off heat. That is for the growth of the host that favours the solute most, with a chemical potential, counted from the element at 0 K, of −1.27 eV for Si, in equilibrium with solid Ni₃Si from the Materials Project. It would be 1.88 eV on Ni1 and 2.16 eV on Ni2, in the growth that favours each. At saturation the heat on Si is 0.42 eV, with chemical potentials, counted from the elements at 0 K, of −0.35 eV for P and −0.31 eV for Si, in equilibrium with solid Ni₆Si₂P (structure by analogy). The higher that is, the less dissolves.", "Relaxing moves the nearest atoms: 10 Ni by between 0.10 Å inwards and 0.11 Å outwards. By the cell's stress and the host's bulk modulus, each atom of P would hardly change the crystal's volume, by 0.2 Å³. No moment was put on the solute."]}, "run_times": {"this_property": ["Choice of a supercell: 2 s on 16 vCPUs (Intel Xeon).", "r²SCAN single point, 9 runs: from 42 s (12 atoms, 1,152 k-points) to 15 min (72 atoms, 192 k-points) on 16 vCPUs, summing to 38 min.", "r²SCAN relaxation in a fixed cell, 6 runs (72 atoms, 24 k-points): from 84 s (4 steps) to 2.5 min (7 steps) on 16 vCPUs (AMD EPYC), summing to 11 min.", "Together these used 13 vCPU-hours.", "Its runs, timed or not, include those on the perfect crystal, but not any shared ones behind its elements' energies and its competing phases."]}}